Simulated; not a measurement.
{"formula": "P2Te2O9", "space_group": "Cc", "property": "point defect", "of": {"defect": "Mn on Te's site", "site": ["Te", "4a", 0.0252, 0.4697, 0.0574]}, "method": {"name": "r²SCAN supercell at one k-point, searched from several starting structures in PBEsol, corrected for its size, and set against HSE06's band edges", "program": "VASP 6.6.1, with our DFT code for the band edges and the permittivity, and pydefect 0.10.1 for the correction", "known_error": "Twenty-nine levels of Ti to Cu, nearly all in tetrahedral semiconductors, were 0.2 eV from measured ones on average, but both in gaps of over 3.5 eV were 0.8 too high; formation energies were 0.5 eV off for Schottky and Frenkel pairs, nearly all in halides, and a like calculation of neutral oxygen vacancies was 0.8 eV off."}, "notes": ["O₂ is taken as no richer than at 1000 K and 1 bar, and all else is at 0 K.", "The remaining notes are on the crystal's structure and ground state.", "The gap in r²SCAN is typically 20 to 30% too narrow, by our tests.", "With spin–orbit coupling a gap in r²SCAN is usually too narrow, so it needn't be nearer the real one than the gap without."], "caution": "Some of these results are doubtful; see the notes after them.", "structure": {"cell": {"a": 5.373, "b": 13.675, "c": 9.606, "beta": 103.4}, "sites": [["P", "4a", 0, 0.0971, 0], ["P", "4a", 0.0588, 0.1832, 0.5913], ["Te", "4a", 0.0252, 0.4697, 0.0574], ["Te", "4a", 0.256, 0.2104, 0.2947], ["O", "4a", 0.0051, 0.2039, 0.9519], ["O", "4a", 0.0103, 0.1909, 0.4268], ["O", "4a", 0.0411, 0.2831, 0.6618], ["O", "4a", 0.0736, 0.0934, 0.1651], ["O", "4a", 0.1932, 0.0352, 0.9415], ["O", "4a", 0.2297, 0.4455, 0.4416], ["O", "4a", 0.3296, 0.1407, 0.6469], ["O", "4a", 0.3566, 0.3842, 0.1314], ["O", "4a", 0.4754, 0.1082, 0.3872]], "relaxed_in": "r²SCAN", "starting_structure": "a measured one from the Crystallography Open Database"}, "values": {"host_band_gap_eV": 5.07, "stable_charges": null, "transition_levels": [{"charges": "+3/+2", "above_valence_band_eV": null, "below_conduction_band_eV": null}], "formation_energy_with_fermi_level_at_valence_band_top_eV": {"+3": null, "+2": null}, "formation_energy_with_fermi_level_in_mid_gap_eV": null, "growth_for_these_energies": {"favours_the_defect": "most", "chemical_potentials_from_elements_at_0_K_eV": {"Mn": -3.98, "Te": -1.05}, "in_equilibrium_with": ["O₂ gas at 1000 K and 1 bar", "solid MnPO₄ (structure by analogy)"]}, "unpaired_electrons": {"+3": 2}}, "ground_state": {"method": "r²SCAN", "program": "our DFT code", "energy_above_hull_meV_per_atom": 0, "magnetic_order": "none"}, "notes_on_the_results": {"notes": ["Charges from +3 to −3 were calculated, in a supercell of 78 atoms whose images lie 10.6 Å apart. There, at one mean-value k-point, away from Γ, VASP relaxed 39 defect structures with PBEsol, and then, with r²SCAN, the best at each charge that the defect held. A relaxation stops, often at its first step in the second functional, once it is predicted to gain under 4 meV more in the first or 8 meV in the second, and that gain is counted. One that runs out of steps may have up to 50 meV left. The size correction (after Kumagai and Oba) uses a static permittivity of 12.9 to 19.0 by axis. Of two sites it is on the one that is lowest at a charge of +3, by 0.10 eV in PBEsol. Its other charges were started only there, and on another site its levels may differ.", "Aligned by the mean electrostatic potential, HSE06's valence-band top lies 0.60 eV below r²SCAN's, and its conduction-band bottom 0.32 eV above r²SCAN's, whose gap is 4.15 eV with the supercell's settings. These values leave out spin–orbit coupling, which narrows the ground state's gap by 0.14 eV. Unless it is said below, a deep level stays put while those edges move, so its depth changes by that edge's shift.", "The level (+3/+2) isn't given: a further electron may well be held like the one before it, but this method can't show how deeply. At a charge of +3 the hole has a wide orbital made of the band's own states, so that hole's energy is counted from the valence-band top, and moves with it from r²SCAN to HSE06.", "At a charge of +3, with two unpaired electrons and 52% of the atoms' spin on one Mn, it has 5 O at 1.75 to 1.89 Å, where Te had 5 O at 1.92 to 2.13 Å, and lies 0.3 Å off the site. At a charge of 0, with three unpaired electrons and 94% of the atoms' spin on one Mn, it has 5 O at 1.75 to 1.88 Å, where Te had 5 O at 1.92 to 2.13 Å, and lies 0.4 Å off the site. At a charge of −1, with four unpaired electrons and 95% of the atoms' spin on one Mn, it has 5 O at 1.92 to 1.96 Å, where Te had 5 O at 1.92 to 2.13 Å. At a charge of −2, with five unpaired electrons and 96% of the atoms' spin on one Mn, it has 5 O at 2.01 to 2.14 Å, where Te had 5 O at 1.92 to 2.13 Å. At a charge of −3, with four unpaired electrons and 84% of the atoms' spin on one Mn, it has 5 O at 2.01 to 2.14 Å, where Te had 5 O at 1.92 to 2.13 Å.", "The following capture's numbers are only for information, and aren't settled, since the energy of one of its two charges isn't. At a charge of −2 the defect can capture a hole from the valence-band top, which frees 3.16 eV. The atoms then move, by 3.0 amu^½ Å in mass-weighted distance, and give 1.35 eV to phonons, so the emission peaks at 1.81 eV. Of that relaxation, 0.39 eV is the correction for the cell's size, mostly for the ions' polarisation beyond it. The motion and its forces are only those within the cell. By the forces that set off that motion, the phonons' mean energy is 74 meV, and so the Huang–Rhys factor is 18. That makes the band 0.74 eV wide at half its height in the cold, and 0.79 eV at 300 K. The two states' parabolas cross 0.61 eV up, which is the classical barrier to capture without light. Any error in HSE06's gap passes into these energies.", "At a charge of −3 at least one starting structure didn't settle, or rearranged the whole cell, and is left out. Where Mn has a partly filled d or f shell, its levels are less sure, since r²SCAN misplaces such a shell.", "These further numbers aren't settled. By r²SCAN's own states, at +3, +1, 0, −1, −2 and −3, (+3/0) lies 0.38 eV above the valence-band top. A carrier in a wide orbital is counted from its band edge there, and moves with it from r²SCAN to HSE06. The energy of so spread a hole depends on the cell. At its one k-point, the perfect crystal's highest filled level lies 0.07 eV below the valence-band top.", "Whether a charge more negative than +2 is stable isn't known, since that turns on an energy that this method can't give.", "These numbers aren't settled, and are only for information. The charges that came out stable are +3, 0, −1, −2 and −3. With the Fermi level at the valence-band top, the formation energy came out at 0.10 eV at a charge of +3, 4.92 eV or less at +2, 1.14 eV at +1, 1.24 eV at 0, 3.01 eV at −1, 6.17 eV at −2 and 10.78 eV at −3. A bound isn't a run's energy, but that of the next charge with a weakly bound carrier added. Counted from the valence-band top, the runs put the level (+3/0) at 0.38 eV, the level (0/−1) at 1.77 eV, the level (−1/−2) at 3.16 eV and the level (−2/−3) at 4.61 eV. In mid-gap the formation energy came out at 0.47 eV.", "The energy at a charge of +3 and the levels beside it aren't settled, since they turn on whether one of its orbitals shifts with a band edge from r²SCAN to HSE06. Only the nearest neighbours are listed, so longer bonds may be left out. HSE06 often makes so wide a gap too narrow, by a few tenths of an eV or, in the widest, by over 2 eV, so levels may lie further from one edge or both than is given, and one just inside the true gap may be missed. The edges' error also passes into the formation energies of charged states, and of those with a shallow or localised carrier."]}, "run_times": {"this_property": ["Our DFT code, r²SCAN single point (26 atoms, 30 k-points): 17 s on 4 vCPUs (AMD EPYC).", "Our DFT code, HSE06 single point with band energies (26 atoms, 20 k-points, bands at 2 k-points): 90 s on 16 vCPUs (AMD EPYC).", "Our DFT code, r²SCAN single point with band energies (26 atoms, 75 k-points, bands at 4 k-points): 15 s on 16 vCPUs (AMD EPYC).", "Our DFT code, r²SCAN DFPT Γ-point phonons, permittivity and Born charges with their ground state (26 atoms, 30 k-points, further k-points of its own for the field's response): 74 s on 16 vCPUs (AMD EPYC).", "pydefect, finite-size charge corrections, 40 runs: 2 to 3 s each on 4 vCPUs, summing to 88 s.", "Its runs, timed or not, include those on the perfect crystal, and any on an element, but not those behind its hull of competing phases."]}}